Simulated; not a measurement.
{"formula": "Nb2V2C3", "space_group": "C2/m", "property": "orbital make-up of the electronic states", "method": {"name": "r²SCAN, with Löwdin's projections of the states", "program": "our DFT code", "known_error": "In our tests on 61 crystals, our DFT code and VASP agreed within 0.05 eV on a centre and 1 point on a share nine times in ten, but another choice of orbitals often changes a share by 10 to 60% of itself, and typically moves a centre by 0.1 eV, or by 0.3 for an early metal's d and 0.7 for a metal's p."}, "notes": ["Our DFT code projects the states on free atoms' orbitals, made orthogonal by Löwdin's method, and our own script averages over energy, so counts and shares are approximate.", "A shell's centre is the mean energy of the middle 80% of its filled states, over all its element's atoms, and its marks are the means around their 10% and 90% points. Its count includes its share of the bonds, so a formally empty shell has one too.", "Energies are from the Fermi level, and states are counted down to −17 eV. A shell may have gaps between its marks, so its centre is a mean and needn't be a level. Weight in a distant band can pull a mark far out, and the centre too.", "Densities of states are of both spins, and are converged to about 5%, except beside narrow peaks and in dips. Those at the Fermi level are averaged over about 0.1 eV, so beside a steep edge they take in its tail.", "The rest of the states lies in shells that aren't named, such as most elements' outer s, or in no orbital, as between the atoms. Most metals' empty p shells aren't projected on, so their neighbours' counts and shares take in part of that weight."], "values": {"filled_shells": {"Nb 4d": {"electrons_per_atom": 4.0, "centre_eV": null, "lower_mark_eV": null, "upper_mark_eV": -0.9}, "V 3d": {"electrons_per_atom": 3.8, "centre_eV": -2.81, "lower_mark_eV": -6.9, "upper_mark_eV": -0.4}, "C 2p": {"electrons_per_atom": 3.3, "centre_eV": -4.54, "lower_mark_eV": -6.2, "upper_mark_eV": -2.9}}, "states_at_the_fermi_level_per_eV_per_atom": 0.5, "mean_states_per_eV_per_atom_in_ranges_from_the_fermi_level": {"−1.5 to 0 eV": 0.4, "−0.3 to 0 eV": 0.51, "0 to 0.3 eV": 0.48, "0 to 1.5 eV": 0.57}, "shares_at_the_fermi_level_percent": {"V 3d": 60, "Nb 4d": 29, "C 2p": 8, "the rest": 3}, "states_at_the_fermi_level_per_eV_per_atom_of_its_element": {"Nb 4d": 0.51, "V 3d": 1.04, "C 2p": 0.09}}, "structure": {"cell": {"a": 10.388, "b": 3.073, "c": 5.219, "beta": 106.64}, "sites": [["Nb", "4i", 0.3832, 0, 0.1432], ["V", "4i", 0.1475, 0, 0.3489], ["C", "2a", 0, 0, 0], ["C", "4i", 0.2477, 0, 0.7442]], "relaxed_in": "r²SCAN", "starting_structure": "a calculated one from the Alexandria database"}, "ground_state": {"method": "r²SCAN", "program": "our DFT code", "energy_above_hull_meV_per_atom": 5, "magnetic_order": "none"}, "notes_on_the_results": {"notes": ["Part of Nb 4d lies far down, among the s bands, which pull its lower mark down to −9.4 eV, and can pull its centre too, which comes out at −3.87 eV, so neither is given as a value.", "Within 1.5 eV of the Fermi level the density of states, per eV and atom and averaged over about 0.1 eV, is highest (0.95) at the upper end of that range. Within 1.5 eV of the Fermi level it is lowest (0.21) at −0.90 eV."]}, "run_times": {"this_property": ["Our DFT code, r²SCAN single point with density of states (7 atoms, 1,008 k-points, 6,292-point k-mesh for the density of states): 27 s on 16 vCPUs (AMD EPYC)."]}}